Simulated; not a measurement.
{"formula": "Ti2CoCu", "space_group": "Fm-3m", "property": "magnetic ground state among collinear orders", "method": {"name": "r²SCAN", "program": "dft", "known_error": "On metals of V to Ni other than oxides and halides in our tests, it told rightly whether a magnet has a net moment or is an antiferromagnet in 82 of 96, made strong magnets' net moments 14% too large on average, and gave moments to 13 of 22 that have no magnetic order. Its competing phases and elements may have used any of our builds. Put on one zero, their energies agreed within 0.13 meV per atom in nine of ten, but about one magnetic run in fifty ended in another state."}, "notes": ["The moments are spins alone, and a site's is that within a sphere whose radius is about 0.4 of its atom's shortest bond.", "The polarisation is averaged over about 0.1 eV.", "Moments that are too large can reverse the polarisation's sign, as they do in iron.", "r²SCAN puts the magnetic metals Cr, Fe and Co too low in energy beside many of their compounds, so one that has been made can seem unstable, most of all where that element is among its competing phases.", "In our tests r²SCAN made most magnetic metals' net moments too large, a few by over half. A weak moment can be several times too large, and even a large one may not be real."], "caution": "Some of these results are doubtful; see the notes after them.", "structure": {"cell": {"a": 6.059}, "sites": [["Ti", "8c", 0.25, 0.25, 0.25], ["Co", "4a", 0, 0, 0], ["Cu", "4b", 0.5, 0.5, 0.5]], "relaxed_in": "r²SCAN", "starting_structure": "a calculated one from the Alexandria database"}, "values": {"magnetic_order": "ferrimagnetic", "kind_of_order_is_decided_in_this_method": true, "net_moment_μB_per_formula_unit": 0.04, "magnetisation_T": 0.007, "site_moments_μB": {"Ti": -0.48, "Co": 1.56, "Cu": -0.08}, "spin_polarisation_at_fermi_level_percent": 50, "list_of_orders": [{"order": "parallel spins on Co", "energy_meV_per_magnetic_atom": 0}, {"order": "spins opposed in 1/4 of the Co–Co pairs at 4.28 Å and half at 6.06 Å", "energy_meV_per_magnetic_atom": 53}, {"order": "spins opposed in half of the Co–Co pairs at 4.28 Å and all at 6.06 Å", "energy_meV_per_magnetic_atom": 108}, {"order": "spins opposed in 2/3 of the Co–Co pairs at 4.28 Å and none at 6.06 Å", "energy_meV_per_magnetic_atom": 122}]}, "ground_state": {"method": "r²SCAN", "program": "dft", "energy_above_hull_meV_per_atom": 60}, "notes_on_the_results": {"notes": ["By their coarse meshes of k-points, the list's energies can be several meV off.", "The sites' moments are largely cancelled by an opposed spin that is spread over the other atoms and between them.", "This is the lowest state found from seven collinear starts. The list's distances and energies, per Co, are from rougher runs with fewer k-points, on the structure relaxed from parallel spins. With the two compared states relaxed and with the full k-points, the best other state of short period whose large spins aren't parallel (spins opposed in half of the pairs at 4.28 Å and all at 6.06 Å) lies 107 meV per Co higher. An order that turns over less often, as with two layers up and two down, or unevenly, as with one spin in four, lies closer to parallel spins, at +53 meV per Co in the rougher runs, but isn't counted as the best other state. The list leaves out further states, from +128 up."]}}